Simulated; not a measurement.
{"formula": "CaMg5(CO3)(PO4)3(OH)", "space_group": "P-1", "property": "band gap", "method": {"name": "HSE06, without phonons or spin–orbit coupling, but for the values that name the coupling", "program": "dft"}, "notes": ["Coordinates of k are in the reciprocal axes of the conventional cell."], "values": {"band_gap_eV": 7.19, "gap_type": "indirect, but nearly direct", "valence_top_at": "zone-boundary point k = (0, 0.5, 0)", "conduction_bottom_at": "Γ", "least_direct_gap_eV": 7.21, "least_direct_gap_at": "Γ", "band_gap_with_spin_orbit_eV": 7.19}, "structure": {"cell": {"a": 6.265, "b": 8.637, "c": 10.783, "alpha": 95.47, "beta": 100.9, "gamma": 93.25}, "sites": [["Ca", "2i", 0.1243, 0.3182, 0.0641], ["Mg", "2i", 0.0923, 0.8177, 0.6682], ["Mg", "2i", 0.3097, 0.0363, 0.8997], ["Mg", "2i", 0.3299, 0.8616, 0.4525], ["Mg", "2i", 0.3455, 0.5325, 0.6169], ["Mg", "2i", 0.4102, 0.6484, 0.1825], ["H", "2i", 0.5203, 0.8041, 0.6643], ["C", "2i", 0.1443, 0.4856, 0.3376], ["P", "2i", 0.2023, 0.9706, 0.1714], ["P", "2i", 0.2117, 0.159, 0.6086], ["P", "2i", 0.3701, 0.6691, 0.9258], ["O", "2i", 0.0084, 0.1091, 0.9125], ["O", "2i", 0.0163, 0.819, 0.4663], ["O", "2i", 0.0289, 0.5797, 0.6367], ["O", "2i", 0.146, 0.5257, 0.2268], ["O", "2i", 0.1635, 0.1277, 0.2415], ["O", "2i", 0.2025, 0.0476, 0.7105], ["O", "2i", 0.2193, 0.5743, 0.9942], ["O", "2i", 0.2353, 0.7942, 0.8637], ["O", "2i", 0.3012, 0.8531, 0.2623], ["O", "2i", 0.3213, 0.507, 0.4221], ["O", "2i", 0.3285, 0.317, 0.6715], ["O", "2i", 0.3435, 0.0892, 0.5139], ["O", "2i", 0.3698, 0.0087, 0.0889], ["O", "2i", 0.3789, 0.7626, 0.6161], ["O", "2i", 0.4396, 0.2655, 0.9623], ["O", "2i", 0.4725, 0.5746, 0.8274]], "relaxed_in": "r²SCAN+rVV10", "starting_structure": "a measured one from the Crystallography Open Database"}, "ground_state": {"method": "r²SCAN+rVV10", "program": "dft", "energy_above_hull_meV_per_atom": 0, "band_gap_eV": 5.94, "magnetic_order": "none"}, "notes_on_the_results": {"notes": ["Spin–orbit coupling doesn't change the gap in r²SCAN on this structure, and so is taken not to change HSE06's."], "on_the_method": {"known_error": "In our tests on 19 crystals other than halides to which it gave over 6 eV, HSE06 missed the measured gap, mostly an edge of absorption, by 0.65 eV on average, and was usually too narrow."}}, "run_times": {"this_property": ["HSE06 single point with band energies (54 atoms, 12 k-points, bands at 6 k-points): 45 s on 16 vCPUs (AMD EPYC).", "r²SCAN single point, 2 runs (54 atoms): 13 s (20 k-points) and 29 s (72 k-points) on 16 vCPUs (AMD EPYC).", "r²SCAN single point with band energies, 2 runs (54 atoms, 20 k-points): 18 s (bands at 21 k-points) and 47 s (bands at 81 k-points) on 16 vCPUs (AMD EPYC).", "r²SCAN+SOC single point with band energies (54 atoms, 20 k-points, with a search for the band edges over many further k-points): 60 s on 16 vCPUs (AMD EPYC).", "Together these used 57 vCPU-minutes.", "Of these, the runs added for a study of the band edges with spin–orbit coupling (methods run: r²SCAN, r²SCAN+SOC) used 45 vCPU-minutes.", "A calculation may also rest on runs that weren't added for it."]}}